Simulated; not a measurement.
{"formula": "Sc3Pt4Al", "space_group": "P4/mmm", "property": "orbital make-up of the electronic states", "method": {"name": "r²SCAN, with Löwdin's projections of the states", "program": "our DFT code", "known_error": "In our tests on 61 crystals, our DFT code and VASP agreed within 0.05 eV on a centre and 1 point on a share nine times in ten, but another choice of orbitals often changes a share by 10 to 60% of itself, and typically moves a centre by 0.1 eV, or by 0.3 for an early metal's d and 0.7 for a metal's p."}, "notes": ["Our DFT code projects the states on free atoms' orbitals, made orthogonal by Löwdin's method, and our own script averages over energy, so counts and shares are approximate.", "A shell's centre is the mean energy of the middle 80% of its filled states, over all its element's atoms, and its marks are the means around their 10% and 90% points. Its count includes its share of the bonds, so a formally empty shell has one too.", "Energies are from the Fermi level, and states are counted down to −12 eV, or −17 for Sc 3d and Al 3p. A shell may have gaps between its marks, so its centre is a mean and needn't be a level. Weight in a distant band can pull a mark far out, and the centre too.", "Densities of states are of both spins, and are converged to about 5%, except beside narrow peaks and in dips. Those at the Fermi level are averaged over about 0.1 eV, so beside a steep edge they take in its tail.", "The rest of the states lies in shells that aren't named, such as most elements' outer s, or in no orbital, as between the atoms. Most metals' empty p shells aren't projected on, so their neighbours' counts and shares take in part of that weight.", "The d shell of Sc is wide enough to take in part of the neighbours' states, so its weight in the filled states and at the Fermi level can be too high.", "These states are calculated without spin–orbit coupling, which would split Pt 5d."], "structure": {"cell": {"a": 3.209, "c": 13.107}, "sites": [["Sc", "1a", 0, 0, 0], ["Sc", "2g", 0, 0, 0.2602], ["Pt", "2h", 0.5, 0.5, 0.1325], ["Pt", "2h", 0.5, 0.5, 0.3904], ["Al", "1b", 0, 0, 0.5]], "relaxed_in": "r²SCAN", "starting_structure": "a calculated one from the Alexandria database"}, "values": {"filled_shells": {"Sc 3d": {"electrons_per_atom": 1.8, "centre_eV": -3.07, "lower_mark_eV": -5.3, "upper_mark_eV": -0.4}, "Pt 5d": {"electrons_per_atom": 9.0, "centre_eV": -3.88, "lower_mark_eV": -5.4, "upper_mark_eV": -2.2}, "Al 3p": {"electrons_per_atom": 2.3, "centre_eV": -4.75, "lower_mark_eV": -8.1, "upper_mark_eV": -0.9}}, "states_at_the_fermi_level_per_eV_per_atom": 0.45, "mean_states_per_eV_per_atom_in_ranges_from_the_fermi_level": {"−1.5 to 0 eV": 0.42, "−0.3 to 0 eV": 0.45, "0 to 0.3 eV": 0.43, "0 to 1.5 eV": 0.79}, "shares_at_the_fermi_level_percent": {"Sc 3d": 40, "Pt 5d": 26, "Al 3p": 8, "the rest": 26}, "states_at_the_fermi_level_per_eV_per_atom_of_its_element": {"Sc 3d": 0.47, "Pt 5d": 0.24, "Al 3p": 0.28}}, "ground_state": {"method": "r²SCAN", "program": "our DFT code", "energy_above_hull_meV_per_atom": 60, "magnetic_order": "none"}, "notes_on_the_results": {"notes": ["Within 1.5 eV of the Fermi level the density of states, per eV and atom and averaged over about 0.1 eV, is highest (1.18) at +1.35 eV. Within 1.5 eV of the Fermi level it is lowest (0.28) at −1.20 eV."]}, "run_times": {"this_property": ["Our DFT code, r²SCAN single point with density of states (8 atoms, 363 k-points, 2,000-point k-mesh for the density of states): 36 s on 4 vCPUs (AMD EPYC)."]}}